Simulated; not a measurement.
{"formula": "C14H14Mn2NO8P", "space_group": "P-1", "property": "Bader charges", "method": {"name": "r²SCAN+rVV10, with Bader's analysis of the density", "program": "our DFT code", "known_error": "In our tests on over 100 crystals, our DFT code's and VASP's mean charges of an element differed by 0.01 e in the median, and by about 0.3 e at most, in perchlorates, where our DFT code's match a calculation with all the electrons."}, "notes": ["Sites are numbered by element in the order of the structure's list, and are given only where an element's atoms differ by 0.05 e or more.", "A Bader charge is not an oxidation state: in a salt it's usually smaller, and in an alloy it also counts how the atoms share the space.", "Our own script averages the atoms' charges, and gives any maximum of the density on a bond between two like atoms of a non-metal or metalloid to those atoms.", "The remaining notes are on the crystal's structure and ground state.", "In a crystal of molecules, the gap in r²SCAN+rVV10 was typically 35 to 45% narrower than by G₀W₀ in our tests."], "structure": {"cell": {"a": 6.512, "b": 9.431, "c": 15.026, "alpha": 104.06, "beta": 97, "gamma": 97.55}, "sites": [["N", "2i", 0.1304, 0.4636, 0.249], ["H", "2i", 0.0934, 0.2878, 0.3077], ["H", "2i", 0.1008, 0.442, 0.6104], ["H", "2i", 0.0881, 0.8333, 0.8122], ["H", "2i", 0.1108, 0.4091, 0.1061], ["H", "2i", 0.0958, 0.8386, 0.9298], ["H", "2i", 0.1247, 0.6112, 0.5775], ["H", "2i", 0.2226, 0.7103, 0.8596], ["H", "2i", 0.2354, 0.6086, 0.6903], ["H", "2i", 0.2801, 0.4017, 0.4607], ["H", "2i", 0.3268, 0.216, 0.2119], ["H", "2i", 0.3036, 0.1983, 0.0912], ["H", "2i", 0.2982, 0.5816, 0.444], ["H", "2i", 0.4379, 0.4515, 0.3818], ["H", "2i", 0.4529, 0.3594, 0.1704], ["Mn", "2i", 0.2505, 0.8515, 0.3454], ["Mn", "2i", 0.2967, 0.7364, 0.1497], ["C", "2i", 0.0101, 0.9147, 0.3051], ["C", "2i", 0.0498, 0.793, 0.1109], ["C", "2i", 0.1028, 0.4076, 0.3324], ["C", "2i", 0.0844, 0.7641, 0.8607], ["C", "2i", 0.1163, 0.3483, 0.1592], ["C", "2i", 0.1025, 0.5612, 0.6346], ["C", "2i", 0.1608, 0.857, 0.4534], ["C", "2i", 0.2918, 0.465, 0.4091], ["C", "2i", 0.275, 0.6071, 0.0404], ["C", "2i", 0.3118, 0.2766, 0.1587], ["C", "2i", 0.3919, 0.0342, 0.3539], ["C", "2i", 0.4473, 0.9013, 0.1332], ["C", "2i", 0.4652, 0.3263, 0.8101], ["C", "2i", 0.4965, 0.8023, 0.3902], ["P", "2i", 0.1668, 0.6375, 0.2491], ["O", "2i", 0.1036, 0.1749, 0.9181], ["O", "2i", 0.1008, 0.8577, 0.5225], ["O", "2i", 0.1374, 0.0393, 0.7161], ["O", "2i", 0.2603, 0.5209, 0.9697], ["O", "2i", 0.3188, 0.3702, 0.7843], ["O", "2i", 0.3481, 0.2249, 0.5788], ["O", "2i", 0.4593, -0.0044, 0.8794], ["O", "2i", 0.4797, 0.1505, 0.3588]], "relaxed_in": "r²SCAN+rVV10", "starting_structure": "a measured one from the Crystallography Open Database"}, "values": {"mean_charges_e": {"N": -1.5, "H": 0.03, "Mn": 0.88, "C": 0.59, "P": 0.77, "O": -1.2}, "charges_of_unlike_sites_e": {"C1": 0.96, "C2": 0.95, "C3": 0.34, "C4": -0.01, "C5": 0.33, "C6": -0.02, "C7": 0.94, "C8": -0.02, "C9": 0.93, "C10": -0.02, "C11": 0.94, "C12": 0.96, "C13": 0.95, "C14": 0.95}, "mean_basin_volumes_Å3": {"N": 12.2, "H": 6.7, "Mn": 9.6, "C": 9.5, "P": 16.3, "O": 19.1}}, "ground_state": {"method": "r²SCAN+rVV10", "program": "our DFT code", "energy_above_hull_meV_per_atom": 367, "magnetic_order": "none"}, "notes_on_the_results": {"notes": ["The basins leave out 2% of the cell, where the density is under 0.001 electrons per bohr³.", "The remaining notes are on the crystal's structure and ground state.", "Its volume ends 6% smaller than in the measured structure from which it began. The calculation leaves out thermal and zero-point expansion."]}, "run_times": {"this_property": ["Our DFT code, r²SCAN+rVV10 single point with Bader charges (80 atoms, 48 k-points): 82 s on 16 vCPUs (Intel Xeon)."]}}